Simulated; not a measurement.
{"series": "The ions of RhMeClₙ, in the gas", "what_changes": "the number of Cl ligands, n", "about": "These values are gathered from the members' own records, and the series may have further members that aren't given here. A pair of members is compared in the methods that have both. The methods disagree on it if two put it in opposite orders, each by more than any stated margin, and it's otherwise too close to tell if one is within that margin. Signs are counted likewise. A percentage is null where the mean size is within the margin. Agreement between methods doesn't show that they're right.", "quantities": [{"quantity": "the vertical ionisation energy, in eV", "methods_and_checks": ["Single points in PySCF, in a triple-zeta basis with diffuse functions (quadruple zeta for CCSD(T)), on ωB97X-D3(BJ) structures, with a shared spin–orbit shift and, unless the value is vertical, zero-point energy. A member may never have been made. The check that follows covers only the members that are marked as within it. On 24 measured vertical ionisation energies of transition metals' compounds (d⁰ and d¹⁰ halides and oxides, metallocenes and two carbonyls), ωB97M-V is off by a mean of 0.22 eV (2.3%), which passes the limit of 5% that was set beforehand, as do its trends."], "members": [{"member": "RhMe", "note": "In the reference determinant of CCSD(T), RhMe⁺ at the neutral's structure is a mixture of spins (⟨S²⟩ is 0.99, against 0.75 for a pure doublet), which makes CCSD(T) and B2GP-PLYP-D3(BJ) less sure. The singlet of RhMe lies too close to its triplet to be sure of its spin.", "ωB97M-V": 7.76, "PBE0-D3(BJ)": 7.99, "r²SCAN-D4": 8.08, "B2GP-PLYP-D3(BJ)": 8.1, "CCSD(T)": 7.94}, {"member": "RhMeCl", "ωB97M-V": 8.9, "PBE0-D3(BJ)": 8.74, "r²SCAN-D4": 8.57, "B2GP-PLYP-D3(BJ)": 8.94, "CCSD(T)": 8.84}, {"member": "RhMeCl2", "note": "The methods disagree on the spin of RhMeCl2: the singlet is lower in B2GP-PLYP-D3(BJ), by up to 0.07 eV. The relaxed RhMeCl2 is taken as the triplet in every method.", "ωB97M-V": 9.77, "PBE0-D3(BJ)": 9.47, "r²SCAN-D4": 9.25, "B2GP-PLYP-D3(BJ)": 9.47, "CCSD(T)": 9.63}], "agreement": {"margin": 0.05, "all methods": {"on_each_member's_sign": {"agree": 3, "disagree": 0}, "on_each_pair's_order": {"agree": 3, "disagree": 0}}, "PBE0-D3(BJ) against ωB97M-V": {"on_each_member's_sign": {"agree": 3, "disagree": 0}, "on_each_pair's_order": {"agree": 3, "disagree": 0}, "mean_difference": -0.0767, "mean_absolute_difference_as_percent_of_the_mean_size": 2.6, "mean_absolute_difference_in_changes_between_members_as_percent_of_their_mean_size": 26.4}, "r²SCAN-D4 against ωB97M-V": {"on_each_member's_sign": {"agree": 3, "disagree": 0}, "on_each_pair's_order": {"agree": 3, "disagree": 0}, "mean_difference": -0.177, "mean_absolute_difference_as_percent_of_the_mean_size": 4.4, "mean_absolute_difference_in_changes_between_members_as_percent_of_their_mean_size": 41.8}, "B2GP-PLYP-D3(BJ) against ωB97M-V": {"on_each_member's_sign": {"agree": 3, "disagree": 0}, "on_each_pair's_order": {"agree": 3, "disagree": 0}, "mean_difference": 0.0267, "mean_absolute_difference_as_percent_of_the_mean_size": 2.6, "mean_absolute_difference_in_changes_between_members_as_percent_of_their_mean_size": 31.8}, "CCSD(T) against ωB97M-V": {"on_each_member's_sign": {"agree": 3, "disagree": 0}, "on_each_pair's_order": {"agree": 3, "disagree": 0}, "mean_difference": -0.00667, "mean_absolute_difference_as_percent_of_the_mean_size": 1.4, "mean_absolute_difference_in_changes_between_members_as_percent_of_their_mean_size": 15.9}}}, {"quantity": "the adiabatic ionisation energy, in eV", "methods_and_checks": ["Single points in PySCF, in a triple-zeta basis with diffuse functions (quadruple zeta for CCSD(T)), on ωB97X-D3(BJ) structures, with a shared spin–orbit shift and, unless the value is vertical, zero-point energy. A member may never have been made. Each ion has the lowest form that any start reached. Other isomers weren't searched for, and may lie lower. The check that follows covers only the members that are marked as within it. On 23 measured adiabatic ionisation energies of transition metals' compounds (small oxides, carbonyls, Cp compounds and three monofluorides), ωB97M-V is off by a mean of 0.22 eV (2.9%), which passes the limit of 5% that was set beforehand, as do its trends."], "members": [{"member": "RhMe", "note": "The singlet of RhMe lies too close to its triplet to be sure of its spin. In the reference determinant of CCSD(T), RhMe⁺ is a mixture of spins (⟨S²⟩ is 0.96, against 0.75 for a pure doublet), which makes CCSD(T) and B2GP-PLYP-D3(BJ) less sure.", "ωB97M-V": 7.68, "PBE0-D3(BJ)": 7.9, "r²SCAN-D4": 7.99, "B2GP-PLYP-D3(BJ)": 8.0, "CCSD(T)": 7.86}, {"member": "RhMeCl", "ωB97M-V": 8.78, "PBE0-D3(BJ)": 8.62, "r²SCAN-D4": 8.48, "B2GP-PLYP-D3(BJ)": 8.76, "CCSD(T)": 8.71}, {"member": "RhMeCl2", "note": "The methods disagree on the spin of RhMeCl2: the singlet is lower in B2GP-PLYP-D3(BJ), by up to 0.07 eV. The relaxed RhMeCl2 is taken as the triplet in every method. The methods disagree on the spin of RhMeCl2⁺: the quartet is lower in PBE0-D3(BJ) and r²SCAN-D4, by up to 0.15 eV. The relaxed RhMeCl2⁺ is taken as the doublet in every method.", "ωB97M-V": 9.52, "PBE0-D3(BJ)": 9.4, "r²SCAN-D4": 9.28, "B2GP-PLYP-D3(BJ)": 9.24, "CCSD(T)": 9.45}], "agreement": {"margin": 0.05, "all methods": {"on_each_member's_sign": {"agree": 3, "disagree": 0}, "on_each_pair's_order": {"agree": 3, "disagree": 0}}, "PBE0-D3(BJ) against ωB97M-V": {"on_each_member's_sign": {"agree": 3, "disagree": 0}, "on_each_pair's_order": {"agree": 3, "disagree": 0}, "mean_difference": -0.02, "mean_absolute_difference_as_percent_of_the_mean_size": 1.9, "mean_absolute_difference_in_changes_between_members_as_percent_of_their_mean_size": 20.7}, "r²SCAN-D4 against ωB97M-V": {"on_each_member's_sign": {"agree": 3, "disagree": 0}, "on_each_pair's_order": {"agree": 3, "disagree": 0}, "mean_difference": -0.0767, "mean_absolute_difference_as_percent_of_the_mean_size": 3.3, "mean_absolute_difference_in_changes_between_members_as_percent_of_their_mean_size": 33.2}, "B2GP-PLYP-D3(BJ) against ωB97M-V": {"on_each_member's_sign": {"agree": 3, "disagree": 0}, "on_each_pair's_order": {"agree": 3, "disagree": 0}, "mean_difference": 0.00667, "mean_absolute_difference_as_percent_of_the_mean_size": 2.4, "mean_absolute_difference_in_changes_between_members_as_percent_of_their_mean_size": 32.6}, "CCSD(T) against ωB97M-V": {"on_each_member's_sign": {"agree": 3, "disagree": 0}, "on_each_pair's_order": {"agree": 3, "disagree": 0}, "mean_difference": 0.0133, "mean_absolute_difference_as_percent_of_the_mean_size": 1.2, "mean_absolute_difference_in_changes_between_members_as_percent_of_their_mean_size": 13.6}}}, {"quantity": "the adiabatic electron affinity, in eV", "methods_and_checks": ["Single points in PySCF, in a triple-zeta basis with diffuse functions (quadruple zeta for CCSD(T)), on ωB97X-D3(BJ) structures, with a shared spin–orbit shift and, unless the value is vertical, zero-point energy. A member may never have been made. Each ion has the lowest form that any start reached. Other isomers weren't searched for, and may lie lower. The check that follows covers only the members that are marked as within it. On 36 measured adiabatic electron affinities of transition metals' compounds (mostly oxides and carbonyls, with only two halides), ωB97M-V is off by a mean of 0.20 eV (9.8%), which passes the limit of 12% that was set beforehand, as do its trends."], "members": [{"member": "RhMe", "note": "The singlet of RhMe lies too close to its triplet to be sure of its spin. In the reference determinant of CCSD(T), RhMe⁻ is a mixture of spins (⟨S²⟩ is 1.18, against 0.75 for a pure doublet), which makes CCSD(T) and B2GP-PLYP-D3(BJ) less sure.", "ωB97M-V": 0.8, "PBE0-D3(BJ)": 0.79, "r²SCAN-D4": 0.93, "B2GP-PLYP-D3(BJ)": 0.67, "CCSD(T)": 0.97}, {"member": "RhMeCl", "ωB97M-V": 2.14, "PBE0-D3(BJ)": 2.03, "r²SCAN-D4": 2.04, "B2GP-PLYP-D3(BJ)": 2.09, "CCSD(T)": 2.18}, {"member": "RhMeCl2", "note": "The methods disagree on the spin of RhMeCl2: the singlet is lower in B2GP-PLYP-D3(BJ), by up to 0.07 eV. The relaxed RhMeCl2 is taken as the triplet in every method.", "ωB97M-V": 3.41, "PBE0-D3(BJ)": 3.15, "r²SCAN-D4": 2.99, "B2GP-PLYP-D3(BJ)": 3.38, "CCSD(T)": 3.33}], "agreement": {"margin": 0.05, "all methods": {"on_each_member's_sign": {"agree": 3, "disagree": 0}, "on_each_pair's_order": {"agree": 3, "disagree": 0}}, "PBE0-D3(BJ) against ωB97M-V": {"on_each_member's_sign": {"agree": 3, "disagree": 0}, "on_each_pair's_order": {"agree": 3, "disagree": 0}, "mean_difference": -0.127, "mean_absolute_difference_as_percent_of_the_mean_size": 6.0, "mean_absolute_difference_in_changes_between_members_as_percent_of_their_mean_size": 9.6}, "r²SCAN-D4 against ωB97M-V": {"on_each_member's_sign": {"agree": 3, "disagree": 0}, "on_each_pair's_order": {"agree": 3, "disagree": 0}, "mean_difference": -0.13, "mean_absolute_difference_as_percent_of_the_mean_size": 10.2, "mean_absolute_difference_in_changes_between_members_as_percent_of_their_mean_size": 21.1}, "B2GP-PLYP-D3(BJ) against ωB97M-V": {"on_each_member's_sign": {"agree": 3, "disagree": 0}, "on_each_pair's_order": {"agree": 3, "disagree": 0}, "mean_difference": -0.07, "mean_absolute_difference_as_percent_of_the_mean_size": 3.3, "mean_absolute_difference_in_changes_between_members_as_percent_of_their_mean_size": 3.8}, "CCSD(T) against ωB97M-V": {"on_each_member's_sign": {"agree": 3, "disagree": 0}, "on_each_pair's_order": {"agree": 3, "disagree": 0}, "mean_difference": 0.0433, "mean_absolute_difference_as_percent_of_the_mean_size": 4.6, "mean_absolute_difference_in_changes_between_members_as_percent_of_their_mean_size": 9.6}}}, {"quantity": "the peak of the total cross section for ionisation by electrons, in Å²", "methods_and_checks": ["The binary-encounter-Bethe (BEB) model, on PySCF's Hartree–Fock orbitals with its threshold moved to DFT's ionisation energy, or on G₀W₀'s levels from ωB97X-D3(BJ). Both have core potentials beyond Ne. On 1 measured peak cross section of a transition metal's compound, BEB on Hartree–Fock's levels is off by 0.30 Å² (2.0%), but that is too few to judge."], "members": [{"member": "RhMe", "note": "The singlet of RhMe lies too close to its triplet to be sure of its spin.", "BEB on Hartree–Fock's levels": 9.36, "BEB on G₀W₀'s levels": 11.3}, {"member": "RhMeCl", "BEB on Hartree–Fock's levels": 12.0, "BEB on G₀W₀'s levels": 13.9}, {"member": "RhMeCl2", "note": "The methods disagree on the spin of RhMeCl2: the singlet is lower in B2GP-PLYP-D3(BJ), by up to 0.07 eV. The relaxed RhMeCl2 is taken as the triplet in every method.", "BEB on Hartree–Fock's levels": 13.3, "BEB on G₀W₀'s levels": 15.8}], "agreement": {"BEB on G₀W₀'s levels against BEB on Hartree–Fock's levels": {"on_each_member's_sign": {"agree": 3, "disagree": 0}, "on_each_pair's_order": {"agree": 3, "disagree": 0}, "mean_difference": 2.11, "mean_absolute_difference_as_percent_of_the_mean_size": 18.3, "mean_absolute_difference_in_changes_between_members_as_percent_of_their_mean_size": 15.2}}}, {"quantity": "the mean static electronic polarisability, in Å³", "methods_and_checks": ["ωB97M-V without its VV10 term, in PySCF, with all electrons in x2c-TZVPPall and diffuse functions. The polarisability is the electronic part alone, from the dipole in small static fields. The check that follows covers only the members that are marked as within it. On 16 measured polarisabilities (of hydrides, halides, three metallocenes and OsO4), ωB97M-V is off by a mean of 0.31 Å³ (3.6%), which passes the limit of 6% that was set beforehand, as do its trends."], "members": [{"member": "RhMe", "note": "The singlet of RhMe lies too close to its triplet to be sure of its spin.", "ωB97M-V": 8.3}, {"member": "RhMeCl", "ωB97M-V": 9.73}, {"member": "RhMeCl2", "note": "The methods disagree on the spin of RhMeCl2: the singlet is lower in B2GP-PLYP-D3(BJ), by up to 0.07 eV. The relaxed RhMeCl2 is taken as the triplet in every method.", "ωB97M-V": 12.5}]}]}